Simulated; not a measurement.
{"formula": "Pb4SeS3", "space_group": "R-3m", "property": "Bader charges", "method": {"name": "r²SCAN+rVV10, with Bader's analysis of the density", "program": "our DFT code", "known_error": "In our tests on over 100 crystals, our DFT code's and VASP's mean charges of an element differed by 0.01 e in the median, and by about 0.3 e at most, in perchlorates, where our DFT code's match a calculation with all the electrons."}, "notes": ["Sites are numbered by element in the order of the structure's list, and are given only where an element's atoms differ by 0.05 e or more.", "A Bader charge is not an oxidation state: in a salt it's usually smaller, and in an alloy it also counts how the atoms share the space.", "Our own script averages the atoms' charges, and gives any maximum of the density on a bond between two like atoms of a non-metal or metalloid to those atoms.", "The values leave out spin–orbit coupling.", "The remaining notes are on the crystal's structure and ground state.", "The ground state's two gaps alone don't show whether spin–orbit coupling has inverted the bands.", "Without spin–orbit coupling, the gap in r²SCAN+rVV10 of a compound of Pb, Bi or Po can be far wider than the real one, as it is in PbTe and Bi₂Te₃.", "With spin–orbit coupling a gap in r²SCAN+rVV10 is usually too narrow, unless the bands are inverted, so it needn't be nearer the real one than the gap without."], "values": {"mean_charges_e": {"Pb": 1.03, "Se": -0.95, "S": -1.06}, "charges_of_unlike_sites_e": {"Pb1": 1.06, "Pb2": 1.0}, "mean_basin_volumes_Å3": {"Pb": 24.7, "Se": 31.6, "S": 28.3}}, "structure": {"cell": {"a": 4.237, "c": 41.518}, "sites": [["Pb", "6c", 0, 0, 0.1258], ["Pb", "6c", 0, 0, 0.3773], ["Se", "3a", 0, 0, 0], ["S", "3b", 0, 0, 0.5], ["S", "6c", 0, 0, 0.2485]], "relaxed_in": "r²SCAN+rVV10", "starting_structure": "a calculated one from the Materials Project"}, "ground_state": {"method": "r²SCAN+rVV10", "program": "our DFT code", "energy_above_hull_meV_per_atom": 4, "magnetic_order": "none"}, "run_times": {"this_property": ["Our DFT code, r²SCAN+rVV10 single point with Bader charges (8 atoms, 196 k-points): 24 s on 4 vCPUs (Intel Xeon)."]}}